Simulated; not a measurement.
{"formula": "EuY2TaO7", "space_group": "Cmcm", "property": "relaxed structure and formation energy", "method": {"name": "r²SCAN", "program": "dft", "known_error": "On oxides and halides in our tests, it missed measured formation enthalpies by 0.07 eV per atom and volumes by 1% on average. Its competing phases and elements may have used any of our builds. Put on one zero, their energies agreed within 0.13 meV per atom in nine of ten, but about one magnetic run in fifty ended in another state."}, "notes": ["A learned potential took the relaxation's first steps, and DFT finished it. No distortion of lower symmetry was looked for, except any that an order of spins or orbitals brings, so the crystal may be unstable against one.", "The values with spin–orbit coupling rest on a further run, with no atom moved and the spins started along c. All the others leave it out.", "The hull is built from a list of measured and predicted phases of these elements, in the same method. Most of those were relaxed by a learned potential and then loosely by DFT, which in a few left the potential's cell as it was.", "In our tests the cohesive energies of 22 transition metals missed by 0.4 eV per atom on average, and a compound carries its elements' errors in proportion.", "A label such as O1 counts that element's sites, in the structure's order.", "Our list of phases has no other structure of this formula, so none was compared.", "r²SCAN puts Eu's filled 4f levels too high, which narrows the gap of a compound of divalent Eu or closes it, and its volume can be 5% too small. It also binds trivalent Eu too weakly, by about 0.6 eV for each Eu atom beyond its usual error, in our test against measurement.", "Beside the open 4f shell of trivalent Ce, Eu or Yb, the gap in r²SCAN usually opens at the 4f levels, and was 4 to 8 times too narrow in our tests on five oxides.", "r²SCAN can choose the wrong magnetic order, or give one to a crystal that really has none."], "caution": "Some of these results are doubtful; see the notes after them.", "structure": {"cell": {"a": 7.462, "b": 10.497, "c": 7.512}, "sites": [["Eu", "4a", 0, 0, 0], ["Y", "8g", 0.2331, 0.2669, 0.25], ["Ta", "4b", 0, 0.5, 0], ["O", "4c", 0, 0.1392, 0.25], ["O", "4c", 0, 0.4352, 0.25], ["O", "4c", 0, 0.8672, 0.25], ["O", "16h", 0.1941, 0.3744, 0.5322]], "relaxed_in": "r²SCAN", "before_relaxation": {"source": "a guess, made by putting other elements into another crystal's structure, and relaxing or resizing it with learned potentials", "space_group": "Cmcm", "cell": {"a": 7.468, "b": 10.501, "c": 7.504}, "sites": [["Eu", "4a", 0, 0, 0], ["Y", "8g", 0.2327, 0.2673, 0.25], ["Ta", "4b", 0, 0.5, 0], ["O", "4c", 0, 0.1388, 0.25], ["O", "4c", 0, 0.4348, 0.25], ["O", "4c", 0, 0.8666, 0.25], ["O", "16h", 0.1945, 0.3742, 0.5324]]}}, "values": {"formation_energy_eV_per_atom": -3.579, "energy_above_hull_meV_per_atom": 0, "cohesive_energy_eV_per_atom": 7.06, "band_gap_eV": 0.62, "gap_is_direct": false, "least_direct_gap_eV": 0.66, "density_g_per_cm3": 7.03, "volume_Å3_per_atom": 13.37, "magnetic_order": "ferromagnetic", "kind_of_order_is_decided_in_this_method": false, "net_moment_μB_per_formula_unit": 6.0, "formation_energy_with_spin_orbit_eV_per_atom": -3.584, "band_gap_with_spin_orbit_eV": 0.61, "dimensions_of_bonding": 3, "is_polar": false, "nearest_neighbours_Å": {"Ta–O": 1.97, "Y–O": 2.2, "Eu–O": 2.34}, "neighbours": {"Eu": "8 O (2 at 2.34, 2 at 2.38 and 4 at 2.65 Å) [distorted EuO₈ cube]", "Y": "7 O at 2.20 to 2.48 Å", "Ta": "6 O (4 at 1.97 and 2 at 2.00 Å) [TaO₆ octahedron, angles 84 to 96°]", "O1 and O3": "2 Y at 2.20 to 2.25 Å and 2 Eu at 2.34 to 2.38 Å", "O2": "2 Ta at 2.00 Å (140° apart) and 2 Y at 2.48 Å", "O4": "1 Ta at 1.97 Å, 2 Y at 2.27 and 2.42 Å and 1 Eu at 2.65 Å"}, "shortest_distances_of_other_pairs_Å": {"Y–Y": 3.48, "Y–Ta": 3.54, "Eu–Y": 3.67, "Eu–Ta": 3.73, "Eu–Eu": 3.76, "Ta–Ta": 3.76}, "lowest_mixture_of_other_formulas": [{"formula": "Y3TaO7", "space_group": "C222_1", "share_of_atoms": 0.667, "formation_energy_eV_per_atom": -3.715, "structure_is_from": "the Materials Project"}, {"formula": "Eu3TaO7", "space_group": "Cmcm", "share_of_atoms": 0.333, "formation_energy_eV_per_atom": -3.252, "structure_is_by_analogy": true}], "energy_above_that_mixture_meV_per_atom": -19}, "notes_on_the_results": {"notes": ["Through its 8 O, Eu shares edges with 2 Eu, 8 Y and 2 Ta. Through its 7 O, Y shares edges with 4 Eu, 3 Y and 2 Ta, and corners with 1 Y and 2 Ta. Through its 6 O, Ta shares edges with 2 Eu and 4 Y, and corners with 4 Y and 2 Ta (Ta–O–Ta 140°).", "The formation energy is relative to distorted bcc Eu (antiferromagnetic in r²SCAN), hcp Y (ferromagnetic in r²SCAN, unlike the real metal; the moments lower that metal by about 40 meV per Y atom), bcc Ta and O₂ molecules.", "The relaxed crystal is itself among the listed phases, one built by analogy with a form of Dy₂YTaO₇.", "Its Eu has a moment of about 6 μB, which marks it as trivalent, or nearly so. The real trivalent ion has no moment in its ground state, since its orbital moment, which is left out here, cancels its spin. r²SCAN also puts its one empty majority-spin 4f level at or just above the Fermi level, which closes any real gap or makes it far too narrow.", "The magnetic order is undecided, since the lowest states are too close to rank with confidence.", "The gap depends on the order: in r²SCAN and on the same k-points, another state, with opposed spins and no net moment, has a gap that is 0.10 eV wider.", "The band gap is indirect, from Γ to the zone-boundary point k = (0, 1, 0). Both edges of the gap belong to the majority spin. The least direct gap within one spin lies at Γ. Here k is in the reciprocal axes of the conventional cell."]}, "run_times": {"relaxation_and_ground_state": ["The learned potential PET-OMat, first guess at the structure, which DFT may not use (22 atoms): 8 s on 4 vCPUs (AMD EPYC).", "r²SCAN single point, 3 runs (22 atoms, spin-polarised): from 43 s (36 k-points) to 47 s (64 k-points, light settings) on 4 vCPUs (Intel Xeon), summing to 2.2 min.", "r²SCAN single point, 13 runs (spin-polarised): from 7 s (22 atoms, 60 k-points, light settings) to 2.0 min (44 atoms, 96 k-points) on 16 vCPUs, summing to 6.1 min.", "r²SCAN relaxation (22 atoms, 60 k-points, spin-polarised, 5 steps): 11 s on 16 vCPUs (AMD EPYC).", "r²SCAN single point with band energies, 3 runs (22 atoms, spin-polarised): from 9 s (48 k-points, bands at 16 k-points) to 23 s (192 k-points, bands at 102 k-points) on 16 vCPUs (AMD EPYC), summing to 47 s.", "r²SCAN+SOC single point with band energies (22 atoms, 48 k-points, bands at 16 k-points): 29 s on 16 vCPUs (AMD EPYC).", "Together these used 2.2 vCPU-hours."]}}